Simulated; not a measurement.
{"property": "XPS core-level shifts at a defect", "host": "bixbyite Sc₂O₃", "formula": "Sc2O3", "space_group": "Ia-3", "defect": "Mg on a site of Sc next to a vacancy of O", "symbol": "Mg_Sc–v_O(-1)", "charge": -1, "series": ["Core-level shifts of Mg in bixbyite Sc₂O₃", "Core-level shifts of the host's atoms around a guest on a site of Sc next to a vacancy of O in bixbyite Sc₂O₃"], "method": "Every value is calculated by DFT, and not measured, in the plane-wave PAW program VASP 6.6.1. The cell has 160 sites, on a lattice from r²SCAN in our DFT code, with one mean-value k-point, a cutoff of 410 eV and the PAW files Mg_GW, O and Sc_sv. The start is the lowest state of this charge in an earlier search of many sites, shapes and spins, in r²SCAN and HSE06. Its relaxation is in the meta-GGA r²SCAN, as a closed shell. That state's bonds, charges and core levels are used to choose at most three atoms, within 5.5 Å of the defect. On that structure, r²SCAN, the screened hybrid HSE06 and the GGA PBEsol give each one's binding energy as the difference of two total energies (ΔSCF), without and with a whole core hole. Its electron leaves the cell, the valence electrons relax, and the atoms and the other core electrons are held. The hole has no spin, and there is no spin–orbit coupling. Such an energy holds a constant of the PAW file, so only its shift is given, from a reference in the same supercell. Our own code aligns each cell with the perfect one by its far atoms' core levels, and takes out the potential of a charged defect's images, as Kumagai and Oba's point charges (Phys. Rev. B 89, 195205) in the crystal's calculated static permittivity. Bader charges are from critic2, with the smooth valence density summed in the whole density's basins, so they can differ from all-electron ones. The warm-ups start from neutral atoms' density, which in a charged cell draws a harmless warning from VASP's mixer (BRMIX).", "definitions": "A positive shift is to a higher binding energy. It's that between two peaks of one sample, with one Fermi level, in the limit of few defects. A defect that moves the Fermi level also moves all the peaks together, which isn't counted. A charged defect's own potential is counted, with no screening by free carriers or by a nearby defect of the other sign. The initial-state part is from the Kohn–Sham core level in the ground state, and the screening part is the rest, which is negative where the electrons screen the hole better than at the reference. The final state is the one that an SCF with a closed shell reached, and there are no satellites, widths or intensities. Few atoms lie beside a dilute defect, so a shift doesn't show that its peak could be seen. A small v is a vacancy.", "lab_check": "This method missed its lab check, whose mark was a mean miss of 25%. On 36 shifts of a host's atom with one or two known bonds changed, r²SCAN's mean miss was 0.63 eV, or 56% of the measured shifts' mean size (59% in HSE06 and 52% in PBEsol). Of the 34 that were measured at 0.3 eV or more, it gave 33 the right sign and 1 almost no shift, but it gave the smaller shift of Si–H in silicon the wrong sign. All are lines of O, C, Si, Ge or As, so no metal's line was checked, and none was measured at a lone defect in a bulk crystal. They are of the same bond at a surface, at an interface or in a film, where its strain, screening and charge differ. Our shift was too large in 13 of the 14 where our defect was charged (mostly O–H), and too small in 15 of the 22 where it was neutral. On 6 shifts between two forms of a guest, mostly in heavily doped or implanted samples, r²SCAN's mean miss was 2.55 eV (89%), with every sign right. Most of that miss is from two shifts in SiO₂ between forms of opposite charge, which it made about 2.5 times too large.", "known_error": "In our tests in r²SCAN, a cell about twice as large moved 35 shifts at 16 charged defects by a mean 0.02 eV (1.5% of their mean size) and at most 0.08, and 12 shifts at 6 neutral ones by a mean 0.04 eV (6%) and at most 0.15, at a deep defect in silicon. A cutoff of 600 eV with harder PAW files for the light elements moved 20 shifts by a mean 0.01 eV (0.7%). Like atoms' core levels in the perfect cells differ by up to 0.04 eV, and mostly by under 0.01, so a shift of under 0.1 eV means little. Searching 61 defects again, with three times the random moves, found a lower state at 7 of their 183 stable charges (4%).", "notes": ["In r²SCAN 0.27 electrons lie in Bader basins with no nucleus, in the vacancy or in bonds, and no atom's charge counts them.", "In our test on one pair of gas molecules, the frozen core of this PAW file for Mg made the Mg 2p shift 13% larger than all-electron ΔSCF's in PySCF."], "lines": [{"line": "Mg 2p", "atom": "Mg1", "which": "the defect's own Mg", "neighbours_in_r²SCAN": "5 O at 2.08 to 2.13 Å", "Bader_charge_in_r²SCAN_e": 1.66, "against": "the line of Mg_Sc(-1) in the same crystal", "shift_eV": {"r²SCAN": -0.35, "HSE06": -0.36, "PBEsol": -0.32}, "agreement_between_methods": "The three methods agree on the sign. They span 0.04 eV, or 12% of their mean size.", "parts_in_r²SCAN_eV": {"initial_state": 0.04, "screening": -0.39}, "alignment_and_images_included_in_r²SCAN_eV": -0.03, "reference_sites_in_r²SCAN": [{"neighbours": "6 O at 2.13 Å", "Bader_charge_e": 1.69}]}, {"line": "O 1s", "atom": "O7", "which": "the O whose bonds the defect changes most, or one of several such, which is on or near a site of its own, 2.1 Å from the nearest part of the defect", "neighbours_in_r²SCAN": "3 Sc at 2.05 to 2.13 Å and 1 Mg at 2.13 Å", "Bader_charge_in_r²SCAN_e": -1.42, "against": "the line of O in the perfect crystal", "shift_eV": {"r²SCAN": -0.53, "HSE06": -0.59, "PBEsol": -0.51}, "agreement_between_methods": "The three methods agree on the sign. They span 0.08 eV, or 15% of their mean size.", "parts_in_r²SCAN_eV": {"initial_state": -0.53, "screening": 0.0}, "alignment_and_images_included_in_r²SCAN_eV": -0.26, "reference_sites_in_r²SCAN": [{"neighbours": "4 Sc at 2.08 to 2.16 Å", "Bader_charge_e": -1.38}]}, {"line": "Sc 2p", "atom": "Sc8", "which": "the Sc whose bonds the defect changes most, or one of several such, which is on or near a site of its own, 2.1 Å from the nearest part of the defect", "neighbours_in_r²SCAN": "5 O at 2.07 to 2.17 Å", "Bader_charge_in_r²SCAN_e": 1.7, "against": "the line of Sc on the same kind of site in the perfect crystal", "shift_eV": {"r²SCAN": -1.67, "HSE06": -1.98, "PBEsol": -1.46}, "shift_from_the_mean_line_of_all_its_sites_eV": {"r²SCAN": -1.69, "HSE06": -2.01, "PBEsol": -1.48}, "agreement_between_methods": "The three methods agree on the sign. They span 0.52 eV, or 31% of their mean size.", "parts_in_r²SCAN_eV": {"initial_state": -0.66, "screening": -1.01}, "alignment_and_images_included_in_r²SCAN_eV": -0.26, "reference_sites_in_r²SCAN": [{"share": 0.25, "neighbours": "6 O at 2.12 Å", "Bader_charge_e": 2.08, "shift_from_the_mean_eV": 0.07}, {"is_this_atom's": true, "share": 0.75, "neighbours": "6 O at 2.08 to 2.16 Å", "Bader_charge_e": 2.07, "shift_from_the_mean_eV": -0.02}]}], "structure_in_r²SCAN": {"shape": "One Mg lies on a 6-fold site of Sc, with 5 O at 2.08 to 2.13 Å. A 4-fold site of O is empty, 2.17 Å from the Mg. The site of Sc that holds Mg is of kind 1 of 2, which has 6 O at 2.12 Å in the perfect crystal.", "largest_force_eV_per_Å": 0.02, "triplet_above_the_closed_shell_at_this_structure_and_k_point_eV": 0.9, "nearest_and_most_shifted_atoms": {"columns": "atom, x, y and z (Å from the defect's middle), Bader charge (e), and initial-state shift (eV; Mg 2p, O 1s and Sc 2p) from its own site in the perfect crystal, or for one of the defect's own atoms from its reference", "rows": ["Mg1 -0.481 0.712 0.660 +1.66 +0.04", "Sc2 -0.440 -1.782 -2.170 +1.76 -0.35", "O3 -1.410 2.082 1.927 -1.41 -0.53", "O4 0.838 -0.271 1.982 -1.44 -0.45", "O5 0.930 1.945 -0.312 -1.43 -0.45", "O6 -1.762 1.633 -0.767 -1.42 -0.53", "O7 -1.868 -0.610 1.586 -1.42 -0.53", "Sc8 1.998 -1.442 0.649 +1.70 -0.66", "Sc9 1.646 0.698 -1.792 +1.82 -0.62", "O10 0.930 -0.615 -3.313 -1.40 -0.15", "O11 3.160 -0.252 -0.749 -1.40 -0.20", "O12 -1.399 -2.834 -0.666 -1.40 -0.15", "Sc13 -2.892 2.766 0.632 +2.06 -0.32", "Sc14 -2.549 0.679 3.064 +2.06 -0.32", "O15 -1.744 -0.268 -2.893 -1.39 -0.20", "Sc16 -0.465 3.103 -1.457 +2.06 -0.30"]}, "references": {"Mg_Sc(-1)": "One Mg lies on a 6-fold site of Sc, with 6 O at 2.13 Å. The site of Sc that holds Mg is of kind 1 of 2, which has 6 O at 2.12 Å in the perfect crystal."}, "primitive_cell_Å": ["4.9169 4.9169 4.9169", "4.9169 -4.9169 -4.9169", "-4.9169 4.9169 -4.9169"], "supercell_matrix": [[1, 2, 1], [-2, -1, -1], [-1, 0, 1]], "nearest_image_Å": 13.9}, "run_times": ["r²SCAN relaxation in VASP, with core levels and a triplet's single point, 2 runs (159 to 160 atoms): 729 to 1,076 s each on 16 vCPUs (Intel Xeon).", "r²SCAN relaxation of the perfect cell in VASP, with core levels (160 atoms): 527 s on 16 vCPUs (AMD EPYC).", "r²SCAN single point in VASP, and its Bader charges in critic2, 3 runs (159 to 160 atoms): 210 to 310 s each on 16 vCPUs (AMD EPYC, Intel Xeon).", "r²SCAN single points without a core hole and with each, in VASP, from a semilocal warm-up, 4 runs (159 to 160 atoms): 602 to 2,417 s each on 16 vCPUs (AMD EPYC, Intel Xeon).", "HSE06 single point without a core hole, in VASP, from a semilocal warm-up, 3 runs (159 to 160 atoms): 1,832 to 2,563 s each on 16 vCPUs (AMD EPYC, Intel Xeon).", "HSE06 single point with a core hole, in VASP, from a semilocal warm-up, 7 runs (159 to 160 atoms): 1,448 to 2,953 s each on 16 vCPUs (AMD EPYC, Intel Xeon).", "PBEsol single points without a core hole and with each, in VASP, from a semilocal warm-up, 4 runs (159 to 160 atoms): 297 to 1,525 s each on 16 vCPUs (AMD EPYC, Intel Xeon).", "PBEsol single point without a core hole, in VASP, from a semilocal warm-up (160 atoms): 157 s on 16 vCPUs (AMD EPYC)."]}